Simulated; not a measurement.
{"formula": "TlPbYBr6", "space_group": "P-31c", "property": "electric field gradients and quadrupole couplings", "method": {"name": "r²SCAN+rVV10", "program": "dft", "known_error": "In our tests on 74 crystals, 83 quadrupole couplings of various elements lay typically 10% from the measured ones, and within 25% four times in five, though small ones can be far off."}, "notes": ["The gradients are for atoms at rest. Vzz is the tensor's principal value of largest size. A coupling is the size of eQVzz/h, for the isotope's tabulated quadrupole moment Q (Stone, IAEA, INDC(NDS)-0833, 2021).", "Spin–orbit coupling is left out, which can move the gradients at and beside Tl and Pb. In our tests it moved some heavy elements' by next to nothing, and Bi's in Bi₂Se₃ by over half.", "We haven't compared a gradient at Tl and Pb with measurement, so the known error doesn't cover it.", "The remaining notes are on the crystal's structure and ground state.", "The gap of a halide in r²SCAN+rVV10 is typically 25 to 35% too narrow, by our tests.", "With spin–orbit coupling a gap in r²SCAN+rVV10 is usually too narrow, so it needn't be nearer the real one than the gap without."], "values": {"sites": {"Tl": {"Vzz_1e21_V_per_m2": 1.82, "asymmetry": 0.0}, "Pb": {"Vzz_1e21_V_per_m2": 3.14, "asymmetry": 0.0}, "Y": {"Vzz_1e21_V_per_m2": -0.196, "asymmetry": 0.0}, "Br": {"Vzz_1e21_V_per_m2": -11.6, "asymmetry": 0.22, "Vzz_axis": "at 83° to its shortest bond (to Y)", "isotope": "79Br", "quadrupole_coupling_size_MHz": 86.4, "highest_NQR_line_MHz": 43.5}}}, "structure": {"cell": {"a": 7.558, "c": 13.438}, "sites": [["Tl", "2b", 0, 0, 0], ["Pb", "2c", "1/3", "2/3", 0.25], ["Y", "2d", "2/3", "1/3", 0.25], ["Br", "12i", 0.022, 0.3781, 0.6283]], "relaxed_in": "r²SCAN+rVV10", "starting_structure": "a calculated one from the Alexandria database"}, "ground_state": {"method": "r²SCAN+rVV10", "program": "dft", "energy_above_hull_meV_per_atom": 37, "magnetic_order": "none"}, "notes_on_the_results": {"notes": ["By Löwdin's projections, Br's p orbital along the axis of Vzz holds 1.89 electrons, and the two across it 1.76 each on average. These counts move charge from anions to cations, so they compare only between sites with like neighbours, and to about 0.03 electron. In our tests an imbalance of under 0.2 electron followed the gradient poorly."]}, "run_times": {"this_property": ["r²SCAN+rVV10 single point with electric field gradients (18 atoms, 75 k-points): 9 s on 16 vCPUs (AMD EPYC).", "r²SCAN+rVV10 single point (18 atoms, 75 k-points): 11 s on 16 vCPUs (AMD EPYC).", "Together these used 5.3 vCPU-minutes."]}}